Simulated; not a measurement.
{"formula": "NdDyH2I4", "space_group": "P-6m2", "property": "effective masses", "method": {"name": "r²SCAN+rVV10 without spin–orbit coupling or phonons, as the bare bands' conductivity masses, averaged over each edge's carriers at 300 K", "program": "Our DFT code and BoltzTraP2 26.3.1", "known_error": "We have no test with 4f electrons in the core, and in our tests against HSE06 with spin–orbit coupling, r²SCAN's mean masses were 8% off for the electrons of 12 semiconductors and 13% off for the holes of nine, which were mostly too light."}, "notes": ["A carrier's mass is the harmonic mean over directions.", "The distance to the next band is the least at one k-point, among the states within 0.1 eV of the edge.", "Spin–orbit coupling on its heavy atoms can change the masses markedly.", "Real 4f levels, which are left out, can lie within the gap, and then take the place of a band edge.", "Coordinates of k are in the reciprocal axes of the conventional cell.", "The remaining notes are on the crystal's structure and ground state.", "Nd and Dy are calculated as trivalent, with their 4f electrons held in the core, so those moments and levels are left out. Their PAW files are pslibrary's, regenerated with an added f projector that was set by agreement with VASP.", "The gap in r²SCAN+rVV10 is usually too narrow, but the 4f levels that are left out, above all Pr's and Tb's, can really lie inside a wide gap, and make the real one narrower still.", "With spin–orbit coupling a gap in r²SCAN+rVV10 is usually too narrow, so it needn't be nearer the real one than the gap without.", "The ground state's values with spin–orbit coupling are our DFT code's without it, plus the changes that VASP finds in r²SCAN, since our DFT code can't add it with our PAW files that hold 4f electrons in the core."], "caution": "The crystal's structure or ground state is in some doubt; see the notes after the results.", "values": {"electron_mass_mₑ": 1.0, "electron_masses_by_direction_mₑ": {"in the ab plane": 1.4, "along c": 0.69}, "electron_density_of_states_mass_mₑ": 4.3, "effective_density_of_conduction_states_at_300_K_per_cm3": 2.2e+20, "conduction_bottom_at": "near k = (0.14, 0.11, 0)", "distance_to_the_next_conduction_band_eV": 0.37, "hole_mass_mₑ": 1.6, "hole_masses_by_direction_mₑ": {"in the ab plane": 1.5, "along c": 1.8}, "hole_density_of_states_mass_mₑ": 2.3, "effective_density_of_valence_states_at_300_K_per_cm3": 8.8e+19, "valence_top_at": "near k = (0.03, 0.01, 0)", "distance_to_the_next_valence_band_eV": 0.29}, "structure": {"cell": {"a": 4.042, "c": 15.484}, "sites": [["Nd", "1a", 0, 0, 0], ["Dy", "1b", 0, 0, 0.5], ["H", "1c", "1/3", "2/3", 0], ["H", "1f", "2/3", "1/3", 0.5], ["I", "2h", "1/3", "2/3", 0.3656], ["I", "2i", "2/3", "1/3", 0.1412]], "relaxed_in": "r²SCAN+rVV10", "starting_structure": "a calculated one from the Open Quantum Materials Database"}, "ground_state": {"method": "r²SCAN+rVV10", "program": "our DFT code", "energy_above_hull_meV_per_atom": 6, "magnetic_order_without_4f_moments": "none"}, "notes_on_the_results": {"notes": ["The remaining notes are on the crystal's structure and ground state.", "The ground state's band edges weren't searched for again with spin–orbit coupling, so its gap with that may be too wide."]}, "run_times": {"this_property": ["Our DFT code, r²SCAN+rVV10 single point with band energies, 2 runs (8 atoms, 72 k-points): 14 s (bands at 2 k-points) and 18 s (bands at 28 k-points) on 4 vCPUs (Intel Xeon).", "Our DFT code, r²SCAN+rVV10 single point with band energies, 4 runs (8 atoms, 72 k-points): from 13 s to 21 s (both of those: bands at 320 k-points) on 16 vCPUs, summing to 70 s.", "BoltzTraP2, band interpolation and Boltzmann transport (8 atoms, 7 bands, 340 irreducible k-points): 6 s on 4 vCPUs (AMD EPYC).", "Together these used 21 vCPU-minutes."]}}